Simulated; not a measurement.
{"formula": "CaBiS2Cl", "space_group": "C2/m", "property": "relaxed structure and formation energy", "method": {"name": "r²SCAN+rVV10", "program": "dft"}, "notes": ["A learned potential took the relaxation's first steps, and DFT finished it. No distortion of lower symmetry was looked for, except any that an order of spins or orbitals brings, so the crystal may be unstable against one.", "The values with spin–orbit coupling rest on a further run, with no atom moved. All the others leave it out. In our tests on four compounds of Pb, formation energies lay 0.12 eV per atom below measured enthalpies on average without the coupling, and 0.03 below with it.", "The hull is built from a list of measured and predicted phases of these elements, in the same method. Most of those were relaxed by a learned potential and then loosely by DFT, which in a few left the potential's cell as it was.", "Without spin–orbit coupling, which lowers free atoms of Tl, Pb, Bi and Po, the cohesive energy is too high.", "A label such as Ca1 counts that element's sites, in the structure's order.", "Our list of phases has no other structure of this formula, so none was compared.", "Without spin–orbit coupling, the gap in r²SCAN+rVV10 of a compound of Pb, Bi or Po can be far wider than the real one, as it is in PbTe and Bi₂Te₃.", "With spin–orbit coupling a gap in r²SCAN+rVV10 is usually too narrow, so it needn't be nearer the real one than the gap without."], "values": {"formation_energy_eV_per_atom": -1.546, "energy_above_hull_meV_per_atom": 21, "cohesive_energy_eV_per_atom": 3.99, "band_gap_eV": 2.36, "gap_is_direct": false, "least_direct_gap_eV": 2.6, "density_g_per_cm3": 4.45, "volume_Å3_per_atom": 26.04, "magnetic_order": "none", "formation_energy_with_spin_orbit_eV_per_atom": -1.483, "band_gap_with_spin_orbit_eV": 1.86, "least_direct_gap_with_spin_orbit_eV": 1.99, "dimensions_of_bonding": 3, "is_polar": false, "nearest_neighbours_Å": {"Bi–S": 2.61, "Ca–Cl": 2.73, "Ca–S": 2.77}, "neighbours": {"Ca1": "4 Cl at 2.73 Å and 2 S at 2.82 Å [CaCl₄S₂ octahedron, angles 86 to 94°]", "Ca2": "6 S (2 at 2.77 and 4 at 2.81 Å) [CaS₆ octahedron, angles 83 to 97°]", "Bi": "5 S (1 at 2.61, 2 at 2.69 and 2 at 3.02 Å)", "S1": "2 Bi at 2.69 Å and 2 Ca at 2.77 and 2.82 Å", "S2": "3 Bi (1 at 2.61 and 2 at 3.02 Å) and 2 Ca at 2.81 Å", "Cl": "2 Ca at 2.73 Å (94° apart)"}, "shortest_distances_of_other_pairs_Å": {"Ca–Ca": 3.99, "Bi–Bi": 3.99, "Ca–Bi": 4.0}, "lowest_mixture_of_other_formulas": [{"formula": "Bi2S3", "space_group": "Pnma", "share_of_atoms": 0.5, "formation_energy_eV_per_atom": -0.454, "structure_is_from": "the Materials Project"}, {"formula": "CaCl2", "space_group": "Pbca", "share_of_atoms": 0.3, "formation_energy_eV_per_atom": -2.808, "structure_is_by_analogy": true}, {"formula": "CaS", "space_group": "Fm-3m", "share_of_atoms": 0.2, "formation_energy_eV_per_atom": -2.485, "structure_is_from": "the Materials Project"}], "energy_above_that_mixture_meV_per_atom": 21}, "structure": {"cell": {"a": 13.199, "b": 3.992, "c": 9.893, "beta": 92.29}, "sites": [["Ca", "2a", 0, 0, 0], ["Ca", "2c", 0, 0, 0.5], ["Bi", "4i", 0.2748, 0, 0.3078], ["S", "4i", 0.0981, 0, 0.7522], ["S", "4i", 0.3566, 0, 0.552], ["Cl", "4i", 0.372, 0, 0.9123]], "relaxed_in": "r²SCAN+rVV10", "before_relaxation": {"source": "a calculated one, made by putting other elements into a structure from the Materials Project or the Crystallography Open Database and relaxing it with the learned potential PET-OMat", "space_group": "C2/m", "cell": {"a": 13.46, "b": 4.033, "c": 10.109, "beta": 91.48}, "sites": [["Ca", "2a", 0, 0, 0], ["Ca", "2c", 0, 0, 0.5], ["Bi", "4i", 0.2776, 0, 0.3125], ["S", "4i", 0.0974, 0, 0.7483], ["S", "4i", 0.3567, 0, 0.5517], ["Cl", "4i", 0.376, 0, 0.9119]]}}, "notes_on_the_results": {"notes": ["Through its 2 S and 4 Cl, Ca1 shares edges with 2 Ca, and corners with 2 Ca (Ca–S–Ca 125°) and 4 Bi. Through its 6 S, Ca2 shares edges with 2 Ca and 6 Bi, and corners with 2 Ca (Ca–S–Ca 125°) and 4 Bi. Through its 5 S, Bi shares edges with 3 Ca and 4 Bi, and corners with 4 Ca.", "The strongest bonds, judged by their lengths, form a three-dimensional network, which would be layers without the Bi–S bonds of 3.02 Å or more.", "The formation energy is relative to fcc Ca, rhombohedral Bi, orthorhombic S₈ and Cl₂ molecules.", "The CaCl₂ in the mixture lies 10 meV per atom below a measured form, which is in space group Pnnm (COD 1011280).", "No moments survive from a start with parallel spins.", "The band gap is indirect, from the zone-boundary point k = (0, 0, 0.5) to the zone-boundary point k = (1, 0, 0). The least direct gap lies at Γ. Here k is in the reciprocal axes of the conventional cell."], "on_the_method": {"known_error": "On compounds with a large volume per atom in our tests, it missed measured formation enthalpies by 0.06 eV per atom and volumes by 1.7% on average. Its competing phases and elements may have used any of our builds. Put on one zero, their energies agreed within 0.13 meV per atom in nine of ten, but about one magnetic run in fifty ended in another state."}}, "run_times": {"relaxation_and_ground_state": ["r²SCAN+rVV10 single point, 2 runs (10 atoms): 6 s (24 k-points) and 18 s (40 k-points, spin-polarised) on 4 vCPUs (Intel Xeon).", "r²SCAN+rVV10 relaxation, 2 runs (10 atoms): 9 s (160 k-points, 2 steps) and 12 s (40 k-points, 9 steps) on 16 vCPUs (Intel Xeon).", "r²SCAN+rVV10 single point with band energies (10 atoms, 40 k-points, bands at 98 k-points): 9 s on 16 vCPUs (Intel Xeon).", "r²SCAN+rVV10 single point with band energies (10 atoms, 40 k-points, bands at 35 k-points): 14 s on 4 vCPUs (Intel Xeon).", "r²SCAN+rVV10+SOC single point with band energies, 2 runs (10 atoms, 24 k-points): 9 s (with a search for the band edges over many further k-points) and 12 s (bands at 11 k-points) on 16 vCPUs.", "Together these used 16 vCPU-minutes."]}}